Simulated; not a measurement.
{"formula": "RuSi", "space_group": "P2_13", "property": "a dopant's or impurity's charge states, levels and formation energy", "of": {"defect": "interstitial Ni"}, "series": ["Guests between the atoms in RuSi (P2_13)", "Ni between the atoms in different crystals"], "results": {"r²SCAN": {"method": {"name": "r²SCAN supercell at one k-point, searched from several starting structures in PBEsol, corrected for its size, and set against HSE06's band edges, with the energies of the states that are stable or nearly so from a larger supercell of 160 atoms at four k-points", "program": "VASP 6.6.1 for the supercells and the alignment of the band edges, and our DFT code for the host's permittivities, gap in HSE06 and competing phases, with our own scripts for the search, the relaxations and the size correction", "known_error": "As it's run here, against 10 measured levels of interstitials (all in Si or Ge), this method was 0.08 eV off on average, or 7% of the gap (18% at worst), where guessing mid-gap is 27% off. Any that it didn't find in the gap (2) count as at its edge. That passed our mark. For impurities of all sorts it missed our pass mark in Ge, since it lacked over a fifth of the levels and it often mistook the change from one guest to another: 29 levels were 24% of the gap off on average, and mostly too high. The tests of the method as it's run here weren't blind: the calculation, and our rules for which values count, were refined after results on those cases had been seen, though nothing was fitted to them. Formation energies were checked only for 8 interstitial 3d metals in Si, and were 0.43 eV (16%) from measured ones on average, and mostly too low.", "formation_energies": "They are VASP's, all lowered by 0.06 eV, which is our DFT code's difference from it on single points at a charge of 0, each with its own elements. That is because VASP's PAW files here are lighter."}, "values": {"host_band_gap_in_HSE06_eV": 0.74, "stable_charges": [0], "further_charges_may_be_stable": true, "transition_levels": [], "formation_energy_with_fermi_level_at_valence_band_top_eV": {"+2": 3.12, "+1": 3.04, "0": 3.03}, "formation_energy_with_fermi_level_in_mid_gap_eV": 3.03, "growth_for_these_energies": {"favours_the_defect": "most", "chemical_potentials_from_elements_at_0_K_eV": {"Ni": -0.26}, "in_equilibrium_with": ["solid NiRuSi (structure by analogy)"]}}, "bader_charges": {"method": "Bader's partition of r²SCAN's density in our DFT code, on VASP's structures and spins, in units of e. They are usually much smaller than formal charges.", "by_the_cell's_charge": {"0": {"guest": -1.34, "nearest_neighbours": [{"element": "Ru", "count": 1, "mean_charge": -0.92, "in_the_perfect_crystal": -0.77}, {"element": "Si", "count": 3, "mean_charge": 1.05, "in_the_perfect_crystal": 0.77}]}}}, "second_code": {"method": "Our DFT code repeated the stable states in r²SCAN as single points on VASP's structures and spins, with its own PAW files and its own energies of the elements. It then searched each for a lower electronic state, with the spin free and the atoms held. The structures, the band edges, any change in a larger supercell and any hydrogen-like estimate are taken from the first calculation, so those aren't checked.", "formation_energy_from_the_elements_in_mid_gap": {"VASP_eV": 2.83, "dft_eV": 2.77, "difference_as_percent": -2.1}, "search_by_charge": {"0": "It found no state more than 0.05 eV lower."}}}, "HSE06": {"method": {"name": "HSE06 supercell at one k-point, with the atoms relaxed from where r²SCAN left them after a search in PBEsol, and also from where the other hybrid did, and corrected for its size, with r²SCAN's changes of energy in a larger supercell of 160 atoms at four k-points", "program": "Our DFT code, after the semilocal runs in VASP 6.6.1, with our own scripts for the search, the relaxations and the size correction", "known_error": "As it's run here, against 9 measured levels of interstitials (all in Si or Ge), this method was 0.13 eV off on average, or 12% of the gap (28% at worst), where guessing mid-gap is 26% off. Any that it didn't find in the gap (2) count as at its edge. That missed our pass mark, since it lacked over a fifth of the levels. It gave no value for 1 more. For impurities of all sorts it missed our pass mark in Ge, since it lacked over a fifth of the levels and it often mistook the change from one guest to another: 30 levels were 24% of the gap off on average, and mostly too high. The tests of the method as it's run here weren't blind: the calculation, and our rules for which values count, were refined after results on those cases had been seen, though nothing was fitted to them."}, "values": {"host_band_gap_eV": 0.74, "stable_charges": [0, -1, -2], "further_charges_may_be_stable": true, "transition_levels": [{"charges": "0/-1", "above_valence_band_eV": 0.45, "below_conduction_band_eV": 0.29}, {"charges": "-1/-2", "above_valence_band_eV": 0.55, "below_conduction_band_eV": 0.19}], "capture_of_a_carrier": {"charge_before": -1, "captures": "hole", "zero_phonon_line_eV": 0.45, "relaxation_energy_eV": 0.07, "mean_phonon_energy_meV": null, "huang_rhys_factor": null, "classical_barrier_to_nonradiative_capture_eV": null, "emission_peak_if_radiative_eV": 0.38, "emission_width_at_300_K_eV": 0.14}}}, "DD-RSH-CAM": {"method": {"name": "DD-RSH-CAM supercell at one k-point, with the atoms relaxed from where r²SCAN left them after a search in PBEsol, and also from where the other hybrid did, and corrected for its size, with r²SCAN's changes of energy in a larger supercell of 160 atoms at four k-points", "program": "Our DFT code, after the semilocal runs in VASP 6.6.1, with our own scripts for the search, the relaxations and the size correction", "known_error": "As it's run here, against 9 measured levels of interstitials (all in Si or Ge), this method was 0.23 eV off on average, or 20% of the gap (54% at worst), and mostly too high, where guessing mid-gap is 26% off. Any that it didn't find in the gap (2) count as at its edge. That missed our pass mark, since it lacked over a fifth of the levels. It gave no value for 1 more. For impurities of all sorts it missed our pass mark in Ge, since it lacked over a fifth of the levels and it often mistook the change from one guest to another: 30 levels were 23% of the gap off on average, and mostly too high. The tests of the method as it's run here weren't blind: the calculation, and our rules for which values count, were refined after results on those cases had been seen, though nothing was fitted to them."}, "values": {"host_band_gap_eV": 0.47, "stable_charges": [1, 0, -2], "further_charges_may_be_stable": true, "transition_levels": [{"charges": "+1/0", "above_valence_band_eV": 0.17, "below_conduction_band_eV": 0.3}, {"charges": "0/-2", "above_valence_band_eV": 0.42, "below_conduction_band_eV": 0.04}], "capture_of_a_carrier": {"charge_before": 1, "captures": "electron", "zero_phonon_line_eV": 0.3, "relaxation_energy_eV": 0.06, "mean_phonon_energy_meV": null, "huang_rhys_factor": null, "classical_barrier_to_nonradiative_capture_eV": null, "emission_peak_if_radiative_eV": 0.25, "emission_width_at_300_K_eV": 0.13}}}}, "agreement": "The functionals r²SCAN, HSE06 and DD-RSH-CAM disagree on whether this defect can turn positive (a donor level) or negative (an acceptor level): in r²SCAN it is stable at a charge of 0; in HSE06 at 0, −1 and −2; in DD-RSH-CAM at +1, 0 and −2. A level counts here however deep it is, and needn't dope the crystal. In r²SCAN and HSE06 a state at a disputed charge isn't counted, so that difference may not be real. Further charges may be stable in each. No level has a value in two of them. These results aren't independent: the hybrids start from r²SCAN's structures and spins, or from each other's, and try no other charge, and r²SCAN takes HSE06's band edges. At a charge of 0 their spins differ, with a net moment of 0 μB in r²SCAN, 0 μB in HSE06 and 2 μB in DD-RSH-CAM.", "formation_energy_from_the_elements_in_mid_gap": {"about": "The guest comes from its element at 0 K, and any atom that it replaces returns to its own, so no compound limits their chemical potentials. The Fermi level is in the middle of HSE06's gap, and each method has its own lowest charge there. The elements have r²SCAN's structures and magnetic orders in each method, but for weak moments and moves worth under 0.05 eV, and any change that r²SCAN found in a larger supercell is added in each. Unless it's noted otherwise, the r²SCAN and rev-vdW-DF2 values are VASP's, shifted by our DFT code's difference from it on single points in r²SCAN. The HSE06 value comes from the same code and supercells as its levels, with no dispersion forces. The rev-vdW-DF2 value comes from single points in VASP on r²SCAN's structures and spins, at each charge within 0.5 eV of the lowest in r²SCAN. HSE06's and rev-vdW-DF2's formation energies haven't been checked against measurements. HSE06's value rests on elemental Ni, and a hybrid is poorly suited to a magnetic metal.", "r²SCAN": {"program": "VASP, shifted towards our DFT code", "charge": 0, "energy_eV": 2.77}, "HSE06": {"program": "our DFT code", "charge": 0, "energy_eV": 2.88, "by_charge_with_fermi_level_at_valence_band_top_eV": {"0": 2.88, "−1": 3.34, "−2": 3.89}}, "rev-vdW-DF2": {"program": "VASP, shifted towards our DFT code", "charge": 0, "energy_eV": 2.8}, "agreement": {"on_the_sign": "they agree", "spread_eV": 0.11, "spread_as_percent_of_the_mean_size": 4}}, "explaining_quantities": {"about": "These are for the first supercell, and the charges that came out stable, except those whose energy is only an estimate. Each functional relaxes from the last one's structure, and stops once it's predicted to gain under 8 meV more (16 in r²SCAN, after its first step), so distances may be a few hundredths of an Å off its own minimum, or still the last one's. One k-point can split bonds that should be equal, by as much as 6% for a soft centre in a narrow gap, and so a splitting of that size doesn't show a real distortion. A guest's move off its site may be false too. Orbitals are Kohn–Sham ones at the supercell's one k-point, which misses the band edges, and count from that functional's own valence-band top with no correction for the cell's charge, so they aren't transition levels. The nearest atoms needn't all be bonded.", "host_band_edges_on_r²SCAN's_structure_with_the_mean_potentials_aligned": {"r²SCAN": {"valence_band_top_eV": 0.0, "conduction_band_bottom_eV": 0.29}, "HSE06": {"valence_band_top_eV": -0.31, "conduction_band_bottom_eV": 0.43}}, "host_static_permittivity_in_r²SCAN_principal_values": [49.6, 49.6, 49.6], "r²SCAN": {"moments_and_shares": "within VASP's atomic spheres", "by_charge": {"0": {"no_atom_moved_in_this_functional": true, "nearest_atoms_Å": {"Si": [2.04, 2.05, 2.05], "Ru": [2.37, 2.53, 2.53]}, "largest_move_of_a_host_atom_Å": 0.37, "the_cell's_moment_μB": 0, "highest_filled_orbital": {"eV": 0.01, "percent_on_the_guest": 8}, "lowest_empty_orbital": {"eV": 0.22, "percent_on_the_guest": 2}}}}, "HSE06": {"moments_and_shares": "Hirshfeld's and Voronoi's, in our DFT code", "by_charge": {"+1": {"is_settled": false, "nearest_atoms_Å": {"Si": [2.03, 2.05, 2.05], "Ru": [2.39, 2.49, 2.51]}, "largest_move_of_a_host_atom_Å": 0.38, "the_cell's_moment_μB": 1, "moment_on_the_guest_μB": 0.39, "highest_filled_orbital": {"eV": -0.12, "percent_on_the_guest": 2}, "lowest_empty_orbital": {"eV": 0.57, "percent_on_the_guest": 13}}, "0": {"nearest_atoms_Å": {"Si": [2.02, 2.03, 2.03], "Ru": [2.38]}, "largest_move_of_a_host_atom_Å": 0.34, "the_cell's_moment_μB": 0, "highest_filled_orbital": {"eV": -0.06, "percent_on_the_guest": 6}, "lowest_empty_orbital": {"eV": 0.68, "percent_on_the_guest": 1}}, "-1": {"nearest_atoms_Å": {"Si": [2.03, 2.03, 2.03], "Ru": [2.4]}, "largest_move_of_a_host_atom_Å": 0.35, "the_cell's_moment_μB": 1, "moment_on_the_guest_μB": -0.03, "highest_filled_orbital": {"eV": 0.15, "percent_on_the_guest": 1}, "lowest_empty_orbital": {"eV": 0.75, "percent_on_the_guest": 1}}, "-2": {"nearest_atoms_Å": {"Si": [2.03, 2.03, 2.03], "Ru": [2.42, 2.54]}, "largest_move_of_a_host_atom_Å": 0.36, "the_cell's_moment_μB": 0, "highest_filled_orbital": {"eV": 0.16, "percent_on_the_guest": 1}, "lowest_empty_orbital": {"eV": 0.77, "percent_on_the_guest": 0}}}}, "DD-RSH-CAM": {"moments_and_shares": "Hirshfeld's and Voronoi's, in our DFT code", "by_charge": {"+1": {"nearest_atoms_Å": {"Si": [2.06, 2.07, 2.1], "Ru": [2.4, 2.49, 2.52, 2.54]}, "largest_move_of_a_host_atom_Å": 0.4, "the_cell's_moment_μB": 1, "moment_on_the_guest_μB": 0.82, "highest_filled_orbital": {"eV": -0.11, "percent_on_the_guest": 1}, "lowest_empty_orbital": {"eV": 0.36, "percent_on_the_guest": 0}}, "0": {"nearest_atoms_Å": {"Si": [2.06, 2.07, 2.09], "Ru": [2.42, 2.5, 2.53, 2.54]}, "largest_move_of_a_host_atom_Å": 0.4, "the_cell's_moment_μB": 2, "moment_on_the_guest_μB": 0.81, "highest_filled_orbital": {"eV": 0.04, "percent_on_the_guest": 0}, "lowest_empty_orbital": {"eV": 0.43, "percent_on_the_guest": 0}}, "-2": {"nearest_atoms_Å": {"Si": [2.03, 2.03, 2.03], "Ru": [2.41]}, "largest_move_of_a_host_atom_Å": 0.36, "the_cell's_moment_μB": 0, "highest_filled_orbital": {"eV": 0.15, "percent_on_the_guest": 1}, "lowest_empty_orbital": {"eV": 0.49, "percent_on_the_guest": 1}}}}}, "structure": {"host": {"relaxed_in": "r²SCAN", "relaxed_by": "our DFT code", "cell": {"a": 4.705}, "sites": [["Ru", "4a", 0.1206, 0.1206, 0.1206], ["Si", "4a", 0.4124, 0.4124, 0.4124]], "starting_structure": "a calculated one from the Materials Project"}, "defect_in_r²SCAN": {"supercell_vectors_Å": [[0.0, -4.705, -9.41], [-9.41, 0.0, 4.705], [-4.705, 9.41, 0.0]], "the_16_nearest_atoms_from_the_guest_by_charge_Å": {"0": [["Si", 1.33, 1.52, -0.27], ["Si", 0.26, -1.35, 1.52], ["Si", -1.54, -0.28, -1.33], ["Ru", 1.35, -1.39, -1.37], ["Ru", -1.11, 2.27, -0.11], ["Ru", 0.13, 1.1, 2.28], ["Ru", -2.3, -0.14, 1.1], ["Ru", 0.18, 1.1, -2.48], ["Ru", 2.49, -0.22, 1.1], ["Ru", -1.11, -2.5, -0.2], ["Si", -2.1, 2.05, 2.09], ["Si", 3.46, -0.32, -1.11], ["Si", 0.29, -1.12, -3.48], ["Si", 1.1, -3.5, -0.32], ["Si", 0.26, 3.61, 1.27], ["Si", -3.62, 1.26, -0.27]]}}}, "notes": {"on all the methods": ["Charges from +4 to −2 were calculated, in a supercell of 72 atoms whose images lie 10.5 Å apart. There, at one mean-value k-point, away from Γ, VASP relaxed 89 defect structures with PBEsol, and then, with r²SCAN, the best at each charge that the defect held. A relaxation stops, often at its first step in the second functional, once it is predicted to gain under 4 meV more in the first or 8 meV in the second (16 after its first step), and that gain is counted. One that runs out of steps may have up to 50 meV left. The size correction (after Kumagai and Oba) uses a static permittivity of 50. Across a direct gap of only 0.43 eV that permittivity may be too large, and so the correction too small. Of the structures in PBEsol, 52 began from random places, at charges of +2, +1, 0, −1 and −2, and 15 of these came to no usable end. Where PBEsol left other forms near the best there, the lowest few were relaxed in r²SCAN too. That stage found no clearly lower state that is counted.", "Only its likeliest places and some random ones were calculated, so a lower one may have been missed.", "A guest that takes a host atom's site, and leaves that atom between the others, can count as this defect too, but the search often misses such forms. The values aren't compared with those of the two as separate defects, which may cost less.", "Only the nearest neighbours are listed, so longer bonds may be left out.", "Every value leaves out spin–orbit coupling, which in r²SCAN narrows the host's gap by 0.07 eV (25%).", "The host was relaxed with its symmetry kept. On a coarser k-mesh that both codes took, VASP's gap with the supercell's PAW files differs from our DFT code's in HSE06 by −0.002 eV (−0.3%), and in DD-RSH-CAM by −0.002 eV (−0.4%).", "DD-RSH-CAM's share of exact exchange comes from the electronic permittivity in r²SCAN, and wasn't made self-consistent. Fitted to the screening in the random-phase approximation on r²SCAN's bands, its inverse range is 1.54 Å⁻¹.", "The search can still miss a lower structure. In 91 settled defects of a random sample, twelve further random starting structures at each charge that they held lowered the least energy at some Fermi level by over 0.1 eV in 11, in r²SCAN's first supercell. The median of those falls was 0.4 eV (17% of the gap), and the largest 1.9 eV. Counting unstable charges too, 27 of 424 states fell by over 0.1 eV. This record's values include no such further random structures.", "To scale any error here, 0.1 eV is 13% of this crystal's gap in HSE06. The tests and other runs of ours that the methods' notes cite mostly used earlier builds of the programs."], "on r²SCAN": ["Aligned by the mean electrostatic potential, HSE06's valence-band top lies 0.31 eV below r²SCAN's, and its conduction-band bottom 0.14 eV above r²SCAN's, whose gap is 0.29 eV with the supercell's settings. Unless it is said below, a deep level stays put while those edges move, so its depth changes by that edge's shift.", "With r²SCAN, VASP also relaxed the states that are stable or nearly so in a larger supercell, of 160 atoms whose images lie 14.1 Å apart, and corrected them likewise. That changed their energies by +0.01 eV at +2, −0.01 eV at +1 and −0.03 eV at 0. In that cell they and the perfect crystal were last relaxed with four k-points in place of one, which by itself changed their energies by up to 0.01 eV, except that a state with a trapped or a widely spread carrier kept one, and takes that change from a state without it. The results include those changes, while the structures are the first cell's. Any other charge takes the change of the nearest one that was repeated. Counting from the valence-band top, the first cell alone gave no level in the gap.", "The defect is neutral at every Fermi level, with no level in the gap. No positive state was found to be stable in the gap (though +1 misses by under 0.01 eV).", "At a charge of 0, it has 3 Si at 2.05 Å and 1 Ru at 2.37 Å.", "From its element at 0 K, whatever else that would form, it costs 0.26 eV less.", "Where Ni has a partly filled d or f shell, its levels are less sure, since r²SCAN misplaces such a shell. At a charge of +1 the defect misses being stable only because an empty level with a wide orbital is taken to move with the valence-band top. If that level is really the defect's own, the defect may turn positive in the gap after all.", "These further numbers aren't settled. A state at a charge of −1 isn't counted, since a carrier is too loosely held for this method to be trusted on its energy. If it is counted, then by r²SCAN's own states, at +2, +1, 0, −1 and −2, (0/−1) lies 0.09 eV below the conduction-band bottom. A carrier in a wide orbital is counted from its band edge there, and moves with it from r²SCAN to HSE06. The energy of so spread an electron depends on the cell. At its one k-point, the perfect crystal's lowest empty level lies 0.01 eV above the conduction-band bottom.", "At a charge of +2 and +1, where it isn't stable, the last carriers may be the band's own, which only so small a cell holds near the defect.", "The chemical potentials rest on energies at 0 K in r²SCAN, by our DFT code, of the elements, the host and any competing phases, each relaxed within its symmetry and searched for lower magnetic states in small cells. Those phases were picked from lists of known and predicted crystals by earlier calculations and learned potentials' estimates, so one may have been missed. Unmeasured cells that seem to be only the host with a little of the guest weren't counted.", "The potentials depend on a compound of which our lists have no measured structure. If it isn't really so stable, the defect would usually cost less."], "on HSE06": ["Our DFT code then relaxed the perfect cell and eight of the defect's structures in HSE06, on the same lattice. The perfect cell's atoms moved by up to 0.02 Å, which gained 0.09 eV, and the defect's structures were given the same moves beforehand. The valence-band top and the gap of 0.74 eV are HSE06's by our DFT code for the crystal's own cell, whose atoms were relaxed likewise, but on a k-mesh and with its symmetry kept. That hardly changed the gap.", "A charge of +1 isn't counted, since its last carriers may belong to the host, and stay near the defect only in so small a cell. But it may be a real state of the defect.", "At each structure's end our DFT code searched for a lower electronic state, with the net spin free. The atoms were held in that search, so it can miss a state that is lower only once they have moved. At a charge of −2 the state that counts is that search's, with opposed moments and no net spin, and lies 0.04 eV below the state with no net spin from which the search began, which is part of its gain on relaxing.", "At a charge of 0 the defect was also relaxed from the structure and spin that it has in DD-RSH-CAM, which gave no clearly lower state that it holds tightly. At a charge of −2 the defect was also relaxed from the structure and spin that it has in DD-RSH-CAM, which gave no clearly lower state that it holds tightly.", "With r²SCAN, VASP also relaxed the states that are stable or nearly so in a larger supercell, of 160 atoms whose images lie 14.1 Å apart, and corrected them likewise. That changed their energies by +0.01 eV at +2, −0.01 eV at +1 and −0.03 eV at 0. In that cell they and the perfect crystal were last relaxed with four k-points in place of one, which by itself changed their energies by up to 0.01 eV, except that a state with a trapped or a widely spread carrier kept one, and takes that change from a state without it. HSE06 wasn't run in that cell, and its energies at those charges are given the same changes. Any other charge takes the change of the nearest one that was repeated.", "As the Fermi level rises through the gap, the defect's charge seems to go from +1 to 0, then −1, then −2. (+1/0) isn't settled, and came out 0.16 eV above the valence-band top and 0.58 eV below the conduction-band bottom. (0/−1) lies 0.45 eV above the valence-band top and 0.29 eV below the conduction-band bottom. (−1/−2) lies 0.55 eV above the valence-band top and 0.19 eV below the conduction-band bottom.", "Counting from the valence-band top, the study from r²SCAN's energies, in the same gap, has no level in the gap.", "At a charge of +1, with one unpaired electron and 37% of the atoms' spin on one Ni, it has 3 Si at 2.03 to 2.05 Å and 1 Ru at 2.39 Å. At a charge of 0, it has 3 Si at 2.02 Å and 1 Ru at 2.38 Å. At a charge of −1, with one unpaired electron and 60% of the atoms' spin on five Ru, it has 3 Si at 2.03 Å and 1 Ru at 2.40 Å. At a charge of −2, it has 3 Si at 2.03 Å and 1 Ru at 2.42 Å.", "The defect's own relaxation in HSE06 gained 0.03 eV at +2, 0.05 eV at +1, 0.07 eV at 0, 0.06 eV at −1 and 0.09 eV at −2.", "At a charge of −1 the defect can capture a hole from the valence-band top, which frees 0.45 eV. The atoms then move, by 0.9 amu^½ Å in mass-weighted distance, and give 0.07 eV to phonons, so the emission peaks at 0.38 eV. They relax too little within the cell for the phonons' energy to be told from noise, but by a classical estimate the band is 0.14 eV wide at half its height at 300 K. As it came, that energy is 34 meV, for a Huang–Rhys factor of 2.0, which is only for information. The two states' parabolas cross 0.54 eV up, which is the classical barrier to capture without light. Any error in HSE06's gap passes into these energies. This isn't the light of a transition within Ni's own d or f shells, which wasn't calculated. With so little relaxation the barrier can't be told from noise either. This hybrid's light, as it's calculated here, wasn't checked against measurement. This capture's relaxation rests on one k-point in the first supercell, and has no usable check on more. ", "Where Ni has a partly filled d or f shell, its levels are less sure, since its starting structures and spins come from semilocal functionals, and a hybrid too can misplace such a shell. That near the conduction-band bottom, and at so high a charge, (−1/−2) may not lie in the gap at all, given the error of the correction for the cell's size.", "The charge −1 is stable by only 0.05 eV, which is within this method's error, so it may not be stable at all."], "on DD-RSH-CAM": ["Our DFT code then relaxed the perfect cell and eight of the defect's structures in DD-RSH-CAM, on the same lattice. The perfect cell's atoms moved by up to 0.01 Å, which gained 0.03 eV, and the defect's structures were given the same moves beforehand. The valence-band top and the gap of 0.47 eV are DD-RSH-CAM's by our DFT code for the crystal's own cell, whose atoms were relaxed likewise, but on a k-mesh and with its symmetry kept. That hardly changed the gap. DD-RSH-CAM's share of exact exchange falls from 100% at short range to 3% at long range, which is the inverse of the crystal's electronic permittivity, and is half way between at 0.3 Å. Where a band edge is made of d levels whose shell isn't full, DD-RSH-CAM's gap can be far too wide: by 1 to 3 eV in the monoxides from MnO to NiO (Liu et al., 2020, J. Phys.: Condens. Matter 32, 015502). In our tests it is 0.7 eV too wide in TiO₂, whose shell is empty, and in LiCoO₂, whose cobalt has no moment, it is 6.5 eV where HSE06 gives 4.2.", "At each structure's end our DFT code searched for a lower electronic state, with the net spin free. The atoms were held in that search, so it can miss a state that is lower only once they have moved. At a charge of +2 it found a state 0.28 eV lower, with a net moment of 0.0 μB, which isn't counted, since a carrier is in a band or a wide orbital there, which gains too much by exchange with itself in so small a cell. At a charge of 0 the state that counts is that search's, with two unpaired electrons, and lies 0.21 eV below the state with no net spin from which the search began, which is part of its gain on relaxing.", "At a charge of 0 the defect was also relaxed from the structure and spin that it has in HSE06, which gave no clearly lower state that it holds tightly. At a charge of −2 the defect was also relaxed from the structure and spin that it has in HSE06, which gave no clearly lower state that it holds tightly.", "With r²SCAN, VASP also relaxed the states that are stable or nearly so in a larger supercell, of 160 atoms whose images lie 14.1 Å apart, and corrected them likewise. That changed their energies by +0.01 eV at +2, −0.01 eV at +1 and −0.03 eV at 0. In that cell they and the perfect crystal were last relaxed with four k-points in place of one, which by itself changed their energies by up to 0.01 eV, except that a state with a trapped or a widely spread carrier kept one, and takes that change from a state without it. DD-RSH-CAM wasn't run in that cell, and its energies at those charges are given the same changes. Any other charge takes the change of the nearest one that was repeated.", "As the Fermi level rises through the gap, the defect's charge goes from +1 to 0, then −2. (+1/0) lies 0.17 eV above the valence-band top and 0.30 eV below the conduction-band bottom. (0/−2) lies 0.42 eV above the valence-band top and 0.04 eV below the conduction-band bottom. It takes more than one electron at once, but there the charge −1 lies 0.05 eV higher, so near that a negative U isn't shown.", "Counting from the valence-band top, the study from r²SCAN's energies, in HSE06's gap of 0.7 eV, has no level in the gap.", "At a charge of +1, with one unpaired electron and 68% of the atoms' spin on one Ni, it has 3 Si at 2.06 to 2.10 Å and 2 Ru at 2.40 to 2.49 Å. At a charge of 0, with two unpaired electrons and 35% of the atoms' spin on one Ni, it has 3 Si at 2.06 to 2.09 Å and 2 Ru at 2.42 to 2.50 Å. At a charge of −2, it has 3 Si at 2.03 Å and 1 Ru at 2.41 Å.", "The defect's own relaxation in DD-RSH-CAM gained 0.03 eV at +2, 0.07 eV at +1, 0.27 eV at 0, 0.05 eV at −1 and 0.05 eV at −2.", "At a charge of +1 the defect can capture an electron from the conduction-band bottom, which frees 0.30 eV. The atoms then move, by 0.8 amu^½ Å in mass-weighted distance, and give 0.06 eV to phonons, so the emission peaks at 0.25 eV. They relax too little within the cell for the phonons' energy to be told from noise, but by a classical estimate the band is 0.13 eV wide at half its height at 300 K. As it came, that energy is 30 meV, for a Huang–Rhys factor of 1.9, which is only for information. The two states' parabolas cross 0.27 eV up, which is the classical barrier to capture without light. Any error in DD-RSH-CAM's gap passes into these energies. This isn't the light of a transition within Ni's own d or f shells, which wasn't calculated. With so little relaxation the barrier can't be told from noise either. This hybrid's light, as it's calculated here, wasn't checked against measurement. This capture's relaxation rests on one k-point in the first supercell, and has no usable check on more. ", "Where Ni has a partly filled d or f shell, its levels are less sure, since its starting structures and spins come from semilocal functionals, and a hybrid too can misplace such a shell. That near the conduction-band bottom, and at so high a charge, (0/−2) may not lie in the gap at all, given the error of the correction for the cell's size."]}, "run_times": ["HSE06 single point, with a search for lower states, in our DFT code, 2 runs (72 to 73 atoms): 293 to 424 s each on 8 vCPUs (AMD EPYC, Intel Xeon).", "HSE06 relaxation, with a search for lower states, in our DFT code, 9 runs (72 to 73 atoms): 212 to 7,833 s each on 8 vCPUs (AMD EPYC, Intel Xeon).", "HSE06 band edges of the host in our DFT code (8 atoms): 9 s on 16 vCPUs (AMD EPYC).", "HSE06 relaxation of the host's own cell in our DFT code (8 atoms): 15 s on 8 vCPUs (AMD EPYC).", "HSE06 band edges of the host in our DFT code (8 atoms): 16 s on 8 vCPUs (Intel Xeon).", "DD-RSH-CAM single point, with a search for lower states, in our DFT code, 2 runs (72 to 73 atoms): 569 to 1,327 s each on 8 vCPUs (Intel Xeon).", "DD-RSH-CAM relaxation, with a search for lower states, in our DFT code, 9 runs (72 to 73 atoms): 203 to 9,452 s each on 8 vCPUs (AMD EPYC, Intel Xeon).", "DD-RSH-CAM band edges of the host in our DFT code (8 atoms): 11 s on 16 vCPUs (AMD EPYC).", "DD-RSH-CAM relaxation of the host's own cell in our DFT code (8 atoms): 20 s on 8 vCPUs (AMD EPYC).", "DD-RSH-CAM band edges of the host in our DFT code (8 atoms): 23 s on 8 vCPUs (AMD EPYC).", "HSE06 single point of a reference in our DFT code (1 atoms): 94 s on 8 vCPUs (AMD EPYC).", "r²SCAN single point, with a search for lower states, in our DFT code, 2 runs (72 to 73 atoms): 119 to 134 s each on 8 vCPUs (AMD EPYC).", "r²SCAN single point of a reference in our DFT code (1 atoms): 4 s on 8 vCPUs (AMD EPYC)."]}